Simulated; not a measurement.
{"formula": "BaWTeO5F2", "space_group": "P2_1/c", "property": "point defect", "of": {"defect": "Cl on O's site", "site": ["O", "4e", 0.2657, 0.736, 0.7684]}, "method": {"name": "DD-RSH-CAM supercell at one k-point, with the atoms held where r²SCAN left them after a search in PBEsol, and corrected for its size", "program": "VASP 6.6.1, with our DFT code for the band gap and the permittivities, and pydefect 0.10.1 for the correction", "known_error": "Seventeen donors' levels were 0.19 eV from measured ones on average, but the six deeper than 0.1 eV were 0.4 off and the worst 1.7."}, "notes": ["Charges from +1 to −1 were calculated, in a supercell of 80 atoms whose images lie 11.0 Å apart. There, at one mean-value k-point, away from Γ, VASP relaxed eleven defect structures with PBEsol, and then, with r²SCAN, the best at each charge that the defect held. A relaxation stops, often at its first step in the second functional, once it is predicted to gain under 4 meV more in the first or 8 meV in the second, and that gain is counted. One that runs out of steps may have up to 50 meV left. The size correction (after Kumagai and Oba) uses a static permittivity of 8 to 27 by axis. Of three sites it is on the one that is lowest at a charge of +1, by 0.42 and 0.50 eV in PBEsol. Its other charges were started only there, and on another site its levels may differ. Of the five sites that O has, only three were calculated.", "Only the nearest neighbours are listed, so longer bonds may be left out.", "The remaining notes are on the crystal's structure and ground state.", "In a wide-gap oxide of Ti, V, Nb, Ta, Mo or W, the gap in r²SCAN is typically 0 to 15% below the measured edge of absorption, by our tests."], "caution": "Some of these results are doubtful; see the notes after them.", "values": {"host_band_gap_eV": 5.9, "stable_charges": [1, 0, -1], "transition_levels": [{"charges": "+1/0", "above_valence_band_eV": 3.2, "below_conduction_band_eV": 2.7}, {"charges": "0/-1", "above_valence_band_eV": 5.75, "below_conduction_band_eV": 0.15}]}, "structure": {"cell": {"a": 5.488, "b": 9.968, "c": 12.33, "beta": 115.14}, "sites": [["Ba", "4e", 0.0793, 0.044, 0.3378], ["W", "4e", 0.3875, 0.2349, 0.641], ["Te", "4e", 0.4287, 0.6114, 0.5714], ["O", "4e", 0.2657, 0.736, 0.7684], ["O", "4e", 0.2885, 0.0984, 0.15], ["O", "4e", 0.2925, 0.1617, 0.7588], ["O", "4e", 0.2897, 0.5147, 0.408], ["O", "4e", 0.4083, 0.2495, 0.9852], ["F", "4e", 0.0002, 0.6715, 0.9718], ["F", "4e", 0.4163, 0.0309, 0.5999]], "relaxed_in": "r²SCAN", "starting_structure": "a measured one from the Crystallography Open Database"}, "ground_state": {"method": "r²SCAN", "program": "our DFT code", "energy_above_hull_meV_per_atom": 0, "magnetic_order": "none"}, "notes_on_the_results": {"notes": ["VASP then ran DD-RSH-CAM on three of the defect's structures and on the perfect cell, with the atoms held. Those are the states that were stable in r²SCAN or might become so, and the hybrid hasn't tested any other charge. The valence-band top is the perfect cell's highest level, moved by r²SCAN's step from its k-point to the true top, and the gap of 5.9 eV is DD-RSH-CAM's by our DFT code. These values leave out spin–orbit coupling, which narrows the ground state's gap by 0.05 eV. DD-RSH-CAM's share of exact exchange falls from 100% at short range to 28% at long range, which is the inverse of the crystal's electronic permittivity, and is half way between at 0.4 Å. Where a band edge is made of d levels whose shell isn't full, DD-RSH-CAM's gap can be far too wide: by 1 to 3 eV in the monoxides from MnO to NiO (Liu et al., 2020, J. Phys.: Condens. Matter 32, 015502). In our tests it is 0.7 eV too wide in TiO₂, whose shell is empty, and in LiCoO₂, whose cobalt has no moment, it is 6.5 eV where HSE06 gives 4.2.", "As the Fermi level rises through the gap, the defect's charge goes from +1 to 0, then −1. (+1/0) lies 3.20 eV above the valence-band top and 2.70 eV below the conduction-band bottom. (0/−1) lies 5.75 eV above the valence-band top and 0.15 eV below the conduction-band bottom.", "Counting from the valence-band top, the study from r²SCAN's energies, in HSE06's gap of 4.5 eV, has (+1/0) at 2.97 eV; (0/−1) at 4.43 eV. That puts (+1/0) 1.56 eV and (0/−1) 0.10 eV below HSE06's conduction-band bottom.", "At a charge of +1, it has 1 W at 2.34 Å, 1 O at 2.85 Å and 2 Ba at 3.09 to 3.21 Å, where O had 1 W at 1.75 Å, 2 Ba at 2.83 to 3.21 Å and 1 O at 3.03 Å, and lies 0.3 Å off the site. At a charge of 0, with one unpaired electron and 81% of the atoms' spin on one W, it has 1 W at 2.36 Å, 1 O at 2.85 Å, 2 Ba at 3.05 to 3.19 Å and 1 Te at 3.19 Å, where O had 1 W at 1.75 Å, 2 Ba at 2.83 to 3.21 Å, 1 O at 3.03 Å and 1 Te at 3.18 Å, and lies 0.3 Å off the site. At a charge of −1, it has 1 W at 2.37 Å, 1 O at 2.87 Å, 2 Ba at 3.03 to 3.17 Å and 1 Te at 3.17 Å, where O had 1 W at 1.75 Å, 2 Ba at 2.83 to 3.21 Å, 1 O at 3.03 Å and 1 Te at 3.18 Å, and lies 0.3 Å off the site.", "At a charge of −1, DD-RSH-CAM leaves a force of 2.2 eV/Å, net of any in the perfect cell, on an atom, so that state might gain up to some tenths of an eV by relaxing.", "In the study in r²SCAN, the last electron at a charge of −1 is bound hardly more deeply, if at all, than one that traps itself in the perfect crystal, which gains 0.92 eV with its self-interaction avoided. So it may belong or pass to the host, and that charge may not be stable."]}, "run_times": {"this_property": ["Our DFT code, r²SCAN DFPT permittivity and Born charges with their ground state (40 atoms, 16 k-points, further k-points of its own for the field's response): 40 s on 16 vCPUs (AMD EPYC).", "Our DFT code, RPA@r²SCAN dielectric matrix at one q-point with its ground state (40 atoms, 2 k-points, 2,547 empty bands, 100 eV screening cutoff): 2.4 min on 16 vCPUs (AMD EPYC).", "Our DFT code, DD-RSH-CAM single point (40 atoms, 8 k-points): 3.2 min on 16 vCPUs (AMD EPYC 9R45).", "Our DFT code, DD-RSH-CAM's screened stand-in single point with band energies (40 atoms, 8 k-points, bands at 1 k-point): 4.5 min on 16 vCPUs (AMD EPYC).", "Our DFT code, r²SCAN single point (40 atoms, 16 k-points): 24 s on 4 vCPUs (AMD EPYC).", "Our DFT code, HSE06 single point with band energies (40 atoms, 8 k-points, bands at 1 k-point): 5.1 min on 16 vCPUs (AMD EPYC).", "Our DFT code, r²SCAN single point with band energies (40 atoms, 45 k-points, bands at 4 k-points): 18 s on 16 vCPUs (AMD EPYC).", "Our DFT code, r²SCAN DFPT Γ-point phonons, permittivity and Born charges with their ground state (40 atoms, 16 k-points, further k-points of its own for the field's response): 2.2 min on 16 vCPUs (AMD EPYC).", "pydefect, finite-size charge corrections, 13 runs: 2 to 3 s each on 4 vCPUs (AMD EPYC), summing to 38 s.", "Its runs, timed or not, include those on the perfect crystal, and the semilocal search for the defect's structures."]}}